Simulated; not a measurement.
{"formula": "Cs2NaBiCl6", "space_group": "Fm-3m", "property": "Seebeck coefficient against doping and temperature", "of": {"carriers": "holes"}, "method": {"name": "Boltzmann equation at a constant relaxation time, on r²SCAN's bands with spin–orbit coupling and without rVV10", "program": "The DFT code and BoltzTraP2 26.3.1", "known_error": "In our only tests with gaps over 1 eV in r²SCAN, on three oxides and TiCoSb, whose gaps reach 2.2 eV, it fell short of all 14 measured coefficients, typically by a third."}, "notes": ["BoltzTraP2 interpolated the bands from 43 k-points that symmetry leaves distinct, and misses further points near the edges by about 1 meV.", "Each mass is that of one parabolic band with as many holes and the same conductivity or Seebeck coefficient.", "While one sign of carrier conducts, the coefficient depends on how the relaxation time changes with energy, and not on its length. The second set of values has scattering in proportion to the density of states, which in doped crystals missed measurements by more, nearly always falling short, and sometimes had the wrong sign.", "The highest power factor is sought among the dopings of 10¹⁷ to 10²¹ per cm³ that give the coefficient the carriers' own sign, and leave the Fermi level within 0.5 eV of the gap.", "Doping only moves the Fermi level in the static crystal's bands, which is crude at 10²¹ per cm³. Phonon drag and polarons are left out, and whether the crystal can be so doped or so heated isn't calculated.", "The remaining notes are on the crystal's structure and ground state.", "Without spin–orbit coupling, the gap in r²SCAN+rVV10 of a compound of Pb, Bi or Po can be far wider than the real one, as it is in PbTe and Bi₂Te₃.", "With spin–orbit coupling a gap in r²SCAN+rVV10 is usually too narrow, so it needn't be nearer the real one than the gap without."], "values": {"net_doping_per_cm3": [1e+18, 1e+19, 1e+20, 1e+21], "seebeck_coefficient_microvolt_per_K": {"300 K": [730, 531, 332, 128], "600 K": [763, 564, 365, 159], "900 K": [775, 577, 378, 171]}, "seebeck_coefficient_with_scattering_by_density_of_states_microvolt_per_K": {"300 K": [746, 547, 350, 151], "600 K": [801, 603, 404, 204], "900 K": [828, 630, 431, 229]}, "conductivity_over_relaxation_time_1e18_per_ohm_m_s": {"300 K": [0.01, 0.099, 0.99, 9.5], "600 K": [0.009, 0.09, 0.89, 8.5], "900 K": [0.0081, 0.081, 0.81, 7.7]}, "fermi_level_below_the_valence_band_top_eV": {"300 K": [-0.17, -0.11, -0.05, 0.03], "600 K": [-0.37, -0.25, -0.13, 0.01], "900 K": [-0.58, -0.4, -0.22, -0.02]}, "conductivity_mass_in_electron_masses": {"300 K": [2.8, 2.8, 2.8, 3.0], "600 K": [3.1, 3.1, 3.2, 3.3], "900 K": [3.5, 3.5, 3.5, 3.7]}, "seebeck_mass_in_electron_masses": {"300 K": [6.2, 6.2, 6.1, 4.9], "600 K": [4.0, 4.0, 4.0, 3.3], "900 K": [3.0, 3.0, 2.9, 2.5]}, "highest_power_factor_over_relaxation_time_1e10_W_per_m_K2_s": {"300 K": 18, "600 K": 22, "900 K": 23}, "doping_at_that_power_factor_per_cm3": {"300 K": 5e+20, "600 K": 7e+20, "900 K": 8e+20}, "seebeck_coefficient_at_that_power_factor_microvolt_per_K": {"300 K": 184, "600 K": 191, "900 K": 197}, "gap_of_these_bands_eV": 3.22}, "structure": {"cell": {"a": 10.767}, "sites": [["Cs", "8c", 0.25, 0.25, 0.25], ["Na", "4a", 0, 0, 0], ["Bi", "4b", 0.5, 0.5, 0.5], ["Cl", "24e", 0.2502, 0, 0]], "relaxed_in": "r²SCAN+rVV10", "starting_structure": "a measured one from the Crystallography Open Database"}, "ground_state": {"method": "r²SCAN+rVV10", "program": "dft", "energy_above_hull_meV_per_atom": 0, "magnetic_order": "none"}, "notes_on_the_results": {"notes": ["The bands have a gap of 3.22 eV, against a gap of 4.20 eV without spin–orbit coupling.", "Within 0.3 eV of their top, the valence bands have maxima at W (one valley). Valleys with a barrier of under 15 meV between them count as one."]}, "run_times": {"this_property": ["r²SCAN single point, 2 runs (10 atoms): 4 s (3×3×3 k-mesh) and 4 s (5×5×5 k-mesh) on 4 vCPUs (AMD EPYC).", "r²SCAN single point with band energies, 2 runs (10 atoms, 3×3×3 k-mesh): 6 s (bands at 22 k-points) and 10 s (bands at 13 k-points) on 4 vCPUs (AMD EPYC).", "r²SCAN+SOC single point with band energies, 2 runs (10 atoms, 3×3×3 k-mesh): 6 s (bands at 10 k-points) and 16 s (bands at 73 k-points) on 16 vCPUs (Intel Xeon).", "BoltzTraP2, band interpolation and Boltzmann transport (10 atoms, 9 bands, 43 irreducible k-points): 3 s on 4 vCPUs (Intel Xeon).", "BoltzTraP2, band interpolation and search for valleys (10 atoms, 9 bands, 43 irreducible k-points): 2 s on 4 vCPUs (Intel Xeon).", "Together these used 7.8 vCPU-minutes."]}}